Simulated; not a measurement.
{"formula": "CaNi4P3", "space_group": "P4/mmm", "property": "plasma frequency and Fermi velocity", "method": {"name": "r²SCAN", "program": "The DFT code and BoltzTraP2 26.3.1", "known_error": "In our tests on 28 metals, its plasma frequencies missed the measured ones by 13% in the median and were mostly too high, most of all in the magnets Fe and FeSn, at 1.7 and 2.6 times the measured."}, "notes": ["BoltzTraP2 interpolated the bands from 192 irreducible k-points. The sums over the Fermi surface are at 300 K, without spin–orbit coupling. The plasma frequency is Drude's, unscreened. All electrons are taken to have one mean free path λ, which isn't calculated. Correlations that make electrons heavier are left out."], "structure": {"cell": {"a": 3.822, "c": 7.208}, "sites": [["Ca", "1a", 0, 0, 0], ["Ni", "4i", 0, 0.5, 0.3244], ["P", "1b", 0, 0, 0.5], ["P", "2h", 0.5, 0.5, 0.1614]], "relaxed_in": "r²SCAN", "starting_structure": "a calculated one from the Alexandria database"}, "values": {"plasma_frequency_eV": 4.59, "rms_fermi_velocity_1e5_m_per_s": 4.25, "resistivity_times_mean_free_path_1e-16_ohm_m2": 10.3, "lowest_plasma_frequency_eV": 3.9, "highest_plasma_frequency_eV": 4.89, "resistivity_times_mean_free_path_along_best_axis_1e-16_ohm_m2": 9.06, "resistivity_times_mean_free_path_along_worst_axis_1e-16_ohm_m2": 13.9}, "ground_state": {"method": "r²SCAN", "program": "dft", "energy_above_hull_meV_per_atom": 26, "magnetic_order": "none"}, "notes_on_the_results": {"notes": ["The plasma frequency is 4.89 eV in the ab plane and 3.90 along c, with a root mean square of 4.59. On their own k-mesh, these sums have 0.59 states per eV and atom at the Fermi level.", "The resistivity times λ is 9.06 × 10⁻¹⁶ Ω m² in the ab plane and 13.9 along c, with a harmonic mean of 10.3."]}, "run_times": {"this_property": ["r²SCAN single point with band energies, 2 runs (8 atoms, 400 k-points): 11 s (bands at 192 k-points) and 13 s (bands at 84 k-points) on 4 vCPUs (AMD EPYC).", "r²SCAN single point with band energies (8 atoms, 400 k-points, bands at 320 k-points): 9 s on 16 vCPUs (AMD EPYC).", "BoltzTraP2, band interpolation and Boltzmann transport, 2 runs (8 atoms, 5 bands): 4 s (192 irreducible k-points) and 5 s (84 irreducible k-points) on 4 vCPUs (AMD EPYC).", "Together these used 4.6 vCPU-minutes."]}}